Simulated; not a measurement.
{"formula": "Na(C2H5O2N)(NO3)", "space_group": "Cc", "property": "Seebeck coefficient against doping and temperature", "of": {"carriers": "electrons"}, "method": {"name": "Boltzmann equation at a constant relaxation time, on HSE06's bands with spin–orbit coupling, as our own script fitted them to its levels and r²SCAN's", "program": "The DFT code and BoltzTraP2 26.3.1", "known_error": "In our only tests with gaps over 1 eV in r²SCAN, on three oxides and TiCoSb, whose gaps reach 2.2 eV, it fell short of all 14 measured coefficients, typically by a third."}, "notes": ["BoltzTraP2 interpolated the bands from 101 k-points that symmetry leaves distinct, and misses further points near the edges by about 1 meV.", "Each mass is that of one parabolic band with as many electrons and the same conductivity or Seebeck coefficient.", "The values without an axis are for grains of all orientations side by side. In so low a symmetry the axes are the conductivity's principal ones, which are found anew at each doping and temperature.", "While one sign of carrier conducts, the coefficient depends on how the relaxation time changes with energy, and not on its length. The second set of values has scattering in proportion to the density of states, which in doped crystals missed measurements by more, nearly always falling short, and sometimes had the wrong sign.", "The highest power factor is sought among the dopings of 10¹⁷ to 10²¹ per cm³ that give the coefficient the carriers' own sign, and leave the Fermi level within 0.5 eV of the gap.", "Doping only moves the Fermi level in the static crystal's bands, which is crude at 10²¹ per cm³. Phonon drag and polarons are left out, and whether the crystal can be so doped or so heated isn't calculated.", "The remaining notes are on the crystal's structure and ground state.", "The gap in r²SCAN is typically 20 to 30% too narrow, by our tests."], "values": {"net_doping_per_cm3": [1e+18, 1e+19, 1e+20, 1e+21], "seebeck_coefficient_microvolt_per_K": {"300 K": [-683, -485, -288, -102], "600 K": [-743, -545, -346, -149], "900 K": [-769, -570, -372, -170]}, "seebeck_coefficient_with_scattering_by_density_of_states_microvolt_per_K": {"300 K": [-644, -446, -251, -78], "600 K": [-713, -514, -316, -121], "900 K": [-743, -545, -346, -146]}, "seebeck_coefficient_by_axis_microvolt_per_K": {"best conducting": {"300 K": [-688, -490, -293, -110], "600 K": [-750, -552, -353, -156], "900 K": [-774, -575, -377, -175]}, "second": {"300 K": [-676, -478, -281, -93], "600 K": [-735, -537, -339, -141], "900 K": [-763, -564, -366, -165]}, "third": {"300 K": [-686, -488, -288, -92], "600 K": [-736, -537, -338, -139], "900 K": [-761, -563, -364, -163]}}, "conductivity_over_relaxation_time_1e18_per_ohm_m_s": {"300 K": [0.0066, 0.066, 0.65, 5.7], "600 K": [0.005, 0.05, 0.5, 4.4], "900 K": [0.0037, 0.037, 0.37, 3.2]}, "conductivity_over_relaxation_time_by_axis_1e18_per_ohm_m_s": {"best conducting": {"300 K": [0.01, 0.1, 1.0, 9.1], "600 K": [0.0081, 0.081, 0.8, 7.2], "900 K": [0.0062, 0.061, 0.61, 5.5]}, "second": {"300 K": [0.0077, 0.077, 0.76, 6.2], "600 K": [0.0055, 0.055, 0.54, 4.6], "900 K": [0.0039, 0.039, 0.39, 3.4]}, "third": {"300 K": [0.0021, 0.021, 0.2, 1.7], "600 K": [0.0015, 0.015, 0.15, 1.3], "900 K": [0.0011, 0.011, 0.11, 0.92]}}, "fermi_level_above_the_conduction_band_bottom_eV": {"300 K": [-0.15, -0.09, -0.03, 0.06], "600 K": [-0.35, -0.23, -0.11, 0.03], "900 K": [-0.57, -0.39, -0.21, -0.02]}, "conductivity_mass_in_electron_masses": {"300 K": [4.2, 4.3, 4.3, 5.0], "600 K": [5.6, 5.6, 5.7, 6.5], "900 K": [7.6, 7.6, 7.7, 8.7]}, "seebeck_mass_in_electron_masses": {"300 K": [4.3, 4.3, 4.3, 3.7], "600 K": [3.5, 3.5, 3.4, 3.0], "900 K": [2.8, 2.8, 2.8, 2.5]}, "highest_power_factor_over_relaxation_time_1e10_W_per_m_K2_s": {"300 K": 7.5, "600 K": 10, "900 K": 9.7}, "doping_at_that_power_factor_per_cm3": {"300 K": 4e+20, "600 K": 6e+20, "900 K": 7e+20}, "seebeck_coefficient_at_that_power_factor_microvolt_per_K": {"300 K": -173, "600 K": -188, "900 K": -198}, "gap_of_these_bands_eV": 5.38}, "structure": {"cell": {"a": 14.257, "b": 5.23, "c": 9.041, "beta": 119.05}, "sites": [["Na", "4a", 0, 0.2454, 0], ["C", "4a", 0.2216, 0.3073, 0.7894], ["C", "4a", 0.2416, 0.4084, 0.2853], ["O", "4a", 0.0083, 0.0333, 0.277], ["O", "4a", 0.1835, 0.2959, 0.1479], ["O", "4a", 0.3158, 0.3088, 0.4169], ["O", "4a", 0.4831, 0.2378, 0.9551], ["O", "4a", 0.4901, 0.0542, 0.7456], ["N", "4a", 0.2855, 0.1978, 0.9607], ["N", "4a", 0.4938, 0.2529, 0.8253], ["H", "4a", 0.1369, 0.271, 0.7438], ["H", "4a", 0.2436, 0.2099, 0.7039], ["H", "4a", 0.2473, 0.2233, 0.0324], ["H", "4a", 0.2989, 0.0034, 0.9513], ["H", "4a", 0.3584, 0.2875, 1.0208]], "relaxed_in": "r²SCAN", "starting_structure": "a measured one from the Crystallography Open Database"}, "ground_state": {"method": "r²SCAN", "program": "dft", "energy_above_hull_meV_per_atom": 343, "magnetic_order": "none"}, "notes_on_the_results": {"notes": ["The bands are r²SCAN's, corrected by a fit to HSE06's own levels at 37 k-points. Near the edges the fit misses a point that is left out of it by about 1 meV, on average.", "The bands have a gap of 5.38 eV, against a gap of 3.88 eV in r²SCAN with spin–orbit coupling.", "Within 0.3 eV of their bottom, the conduction bands have minima at the zone-boundary point k = (1, 0, 0) (one valley) and at the zone-boundary point k = (1, 0, −0.5) (one valley, in one spin–orbit branch, 0.09 eV higher). Here k is in the reciprocal axes of the conventional cell. Valleys with a barrier of under 15 meV between them count as one. Where the coupling parts the spins, a valley that is named for a point may lie beside it."]}, "run_times": {"this_property": ["r²SCAN+SOC single point with band energies, 4 runs (30 atoms, 36 k-points): from 16 s (bands at 7 k-points) to 51 s (bands at 81 k-points) on 16 vCPUs (AMD EPYC), summing to 1.9 min.", "Gaussian-process model of a hybrid's correction to the bands, 3 runs: 1 to 2 s each on 4 vCPUs (Intel Xeon), summing to 4 s.", "HSE06+SOC single point with band energies, 2 runs (30 atoms, 16 k-points, light settings): 3.2 min (bands at 12 k-points) and 6.0 min (bands at 18 k-points) on 16 vCPUs (AMD EPYC).", "BoltzTraP2, band interpolation and Boltzmann transport (30 atoms, 18 bands, 101 irreducible k-points): 5 s on 4 vCPUs (Intel Xeon).", "BoltzTraP2, band interpolation and search for valleys (30 atoms, 18 bands, 101 irreducible k-points): 2 s on 4 vCPUs (Intel Xeon).", "Together these used 3.0 vCPU-hours."]}}